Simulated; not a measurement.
{"formula": "Rb2Hg3Se4", "space_group": "Ibam", "property": "refractive index and optical absorption", "method": {"name": "r²SCAN+rVV10 by independent particles, moved to HSE06's gap, without excitons, local fields, phonons or spin–orbit coupling", "program": "dft", "known_error": "In our tests on 54 crystals with direct gaps over 1.2 eV, it missed the refractive index measured below the gap by 3% on average, while Abbe numbers were about a quarter too high, and absorption near the edge was often only half the measured."}, "notes": ["If p, d or f levels of Hg form a band edge, spin–orbit coupling mixes them, which can shrink the spread between polarisations.", "The onsets share the error of HSE06's gap. In our tests on 150 semiconductors to which it gave 1 to 4 eV, HSE06 missed the measured gap by 0.3 eV on average, and was up to about 1 eV too narrow in ionic ones.", "The remaining notes are on the crystal's structure and ground state.", "The gap in r²SCAN+rVV10 is typically 20 to 30% too narrow, by our tests."], "caution": "Some of these results are doubtful; see the notes after them.", "structure": {"cell": {"a": 6.424, "b": 11.704, "c": 14.492}, "sites": [["Rb", "8j", 0.2294, 0.3804, 0], ["Hg", "4a", 0, 0, 0.25], ["Hg", "8g", 0, 0.3391, 0.25], ["Se", "16k", 0.2236, 0.1315, 0.133]], "relaxed_in": "r²SCAN+rVV10", "starting_structure": "a calculated one from the Materials Project"}, "values": {"refractive_index_at_long_wavelengths": 2.44, "electronic_permittivity": 5.97, "refractive_index_at_589_nm": 2.69, "refractive_index_at_589_nm_by_polarisation": {"along a": 2.72, "along b": 2.56, "along c": 2.79}, "birefringence_at_long_wavelengths": 0.196, "birefringence_at_589_nm": 0.233, "abbe_number": null, "onset_of_direct_absorption_at_1_per_μm_eV": 2.37, "onset_above_band_gap_eV": 0.27, "onset_of_direct_absorption_at_10_per_μm_eV": 3.07, "direct_absorption_at_589_nm_per_μm": 0, "efficiency_of_an_ideal_solar_cell_0.5_μm_thick_by_direct_absorption_percent": 14.2}, "ground_state": {"method": "r²SCAN+rVV10", "program": "dft", "energy_above_hull_meV_per_atom": 0, "magnetic_order": "none"}, "notes_on_the_results": {"notes": ["Every transition is moved up by 0.54 eV, which makes the least direct gap 2.20 eV, as in HSE06. The band gap in HSE06 is 2.10 eV, and without phonons nothing is absorbed between the two.", "The transition across r²SCAN+rVV10's least direct gap, at Γ, is allowed: its Kane energy 2|p|²/m is 1.47 eV, as a mean over polarisations (0.00 along a, 4.4 along b and 0.00 along c). That is summed over the 2 transitions within about 0.03 eV of the lowest.", "Some polarisation reaches 1 per μm at 2.24 eV, and at 2.51 eV all of them do, a spread of 0.27 eV. By axis, it is first reached at 2.51 eV along a, 2.24 eV along b and 2.39 eV along c.", "Up to 9 eV, the mean ε₂, smoothed by 0.1 eV, has peaks of 6.1 at 3.8 eV and 12 at 5.4 eV.", "The mean index rises by 0.2610 from 656 to 486 nm, for an Abbe number of 6.5, which doesn't count, since the crystal absorbs at or near those wavelengths.", "Sunlight (AM1.5G) offers 12.4 mA/cm² above the band gap of 2.10 eV, of which a film 500 nm thick on a mirror, with no reflection at its front, absorbs 8.6 by direct transitions. With only the radiative loss of a perfect absorber with that gap, a film's efficiency would be 14.2%.", "Spin–orbit coupling, which is left out, narrows the least direct gap by 0.08 eV, and may move the onsets by as much."]}, "run_times": {"this_property": ["HSE06 single point with band energies (18 atoms, 24 k-points, bands at 4 k-points): 29 s on 32 vCPUs (AMD EPYC).", "r²SCAN+rVV10 single point with independent-particle optics (18 atoms, 45 k-points, 238 bands, k·p interpolation between the k-points): 3.0 min on 4 vCPUs (AMD EPYC).", "r²SCAN+rVV10 single point with independent-particle optics (18 atoms, 45 k-points, 1 k-point for the optics, 35 empty bands): 63 s on 4 vCPUs (AMD EPYC).", "Together these used 32 vCPU-minutes."]}}